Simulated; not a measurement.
{"layers_of": "Si", "formula": "Si", "series": "Only the coverage changes.", "face": "IrSi(011)", "about": "Part of a network of reactions for the thermal atomic layer deposition of IrSi on itself. The slab was cut from the crystal at rev-vdW-DF2's lattice (a = 5.556, b = 3.295, c = 6.265 Å), and is 7.4 Å thick, with its lowest 50% of atoms held and Si outermost. In rev-vdW-DF2 it had the lowest surface energy, by only 1 to 3%, of 38 endings of 9 low-index faces that aren't polar, each in its smallest cell, at chemical potentials midway between those of the film's equilibria with its two neighbouring solids. In rev-vdW-DF2's tests of this slab with Cl, CO and an adatom, a finer k-mesh than the energies' moved an energy of adsorption by up to 0.03 eV (1.6%), and more held layers by 0.07 eV (4.1%), where the percentages are of those energies' mean size.", "method": "Plane-wave PAW DFT in our DFT code. rev-vdW-DF2 made the structures and vibrations, from starts that learned potentials proposed, and r²SCAN+rVV10, optB88-vdW and RPBE are single points on those structures. optB88-vdW is close kin to rev-vdW-DF2, so their agreement shows little. RPBE has no dispersion, so it binds large fragments too weakly, to the slab and to each other. A star marks what is adsorbed. Energies are electronic, with no zero-point energy unless they say so. PET-MAD ran with D3 dispersion. The slab is Ir48Si48, with its lowest 48 atoms held, in a cell of 1.57 nm² by 22.5 Å, with a dipole correction. Its k-mesh is 2×2 shifted for structures and 2×2 shifted for energies, which are extrapolated from a Gaussian smearing of 0.2 eV. Each energy had a search for lower electronic states. rev-vdW-DF2's also tested for a magnet, and the other methods have spin only where it found one. Each layer is the lowest that was found with every copy whole and touching the slab, and with no atom of the slab over about 1.8 Å from its site. It has to repeat with the cell, so an order that doesn't fit is missed. Copies may not come within bonding distance, of about 1.25 single bonds, except by metal, Si or B atoms, or as bare P. Nothing here tests a layer against breaking up, or against a compound of the film.", "known_errors": ["Against 9 binding energies of H, O and small molecules on Ru, Rh and Ir, derived from measurements, the mean absolute error was 0.33 eV (29% of the mean size) in rev-vdW-DF2, 0.49 (43%) in r²SCAN+rVV10, 0.33 (29%) in optB88-vdW and 0.29 (25%) in RPBE. In rev-vdW-DF2, all of them were too strong. RPBE's error is mostly that of NH₃ and two alkanes, which it binds too weakly or not at all. In rev-vdW-DF2, 7 differences between them of over 0.2 eV (0.61 on average) were 25% off, and 100% had the right sign. So rev-vdW-DF2 missed our pass mark (0.2 eV and 25%, with differences under 50% off and 85% right in sign). Trends between faces are barely tested. No measured case had a halogen, a precursor or a large ligand, or was on Mo or a compound.", "Against the 7 densest layers seen in vacuum on Ru and Rh, the mean absolute error was 0.10 of a layer (17% of the mean size) in rev-vdW-DF2, 0.14 (23%) in r²SCAN+rVV10, 0.10 (17%) in optB88-vdW and 0.08 (14%) in RPBE. Ours end where one more molecule binds by under 30 kT, partly at assumed temperatures, and Cl's and Br's were 56% and 31% too dense in rev-vdW-DF2, though slow sticking may limit the measured ones. Against 2 measured falls of binding with coverage on Ru, the mean absolute error was 0.18 eV (41% of the mean size) in rev-vdW-DF2, 0.15 (34%) in r²SCAN+rVV10, 0.18 (40%) in optB88-vdW and 0.07 (16%) in RPBE. So rev-vdW-DF2 met our pass mark (20% in the layers, and 0.2 eV and 50% in the falls). No measured case was of a large ligand, or on Mo or a compound.", "For 42 random fragments and faces, a search twice as long from another seed differed by 0.010 eV a copy on average over 216 counts (4% of their mean change with coverage), and 0.24 at worst, where no atom of the slab had moved by over 0.8 Å. Where one had, it was 0.037 eV a copy on average over 69 counts (11% of their mean change with coverage), and 0.23 at worst.", "In 54 random cases with no spin in the narrower cells, VASP's r²SCAN+rVV10 gave the changes in a copy's mean energy with coverage within 0.011 eV of this program's on average (2.4% of their mean size), and 0.05 eV at worst."], "search": "At each count the learned potential PET-MAD began 64 to 112 relaxations, of ordered and random arrangements and of changes to the lowest. Another learned potential also ranked the lowest, with short anneals. DFT relaxed up to 7 of each count, and a lower one may exist.", "reaction": "SiH4(g) → Si* + 2 H2(g)", "how_to_read": "A further copy's energy is the mean for those added since the row before. Structures have z from the clean slab's highest atom. Only the last listed copy vibrates, with everything else still, and it needn't be a typical one.", "clean_face_in_rev-vdW-DF2": {"sides_Å": [[13.18, 0.0], [-5.57, 11.94]], "repeats_of_its_smallest_cell": 4, "work_function_eV": 4.95, "highest_atoms_Å": "Si 3.93 8.14 -1.54; Si -0.75 11.13 -1.54; Si 8.62 5.16 -1.54; Si 0.13 2.17 -1.54; Si 5.28 11.49 -1.54; Si 6.16 2.53 -1.54; Si -3.21 8.50 -1.54; Si 1.47 5.52 -1.54; Ir 6.87 0.32 -0.82; Ir 2.18 3.30 -0.82; Ir 5.99 9.27 -0.82; Ir -2.50 6.29 -0.82; Ir 1.63 7.85 -0.82; Ir -3.06 10.84 -0.82; Ir 6.31 4.87 -0.82; Ir 11.00 1.88 -0.82; Ir 7.51 11.87 -0.60; Ir 8.39 2.92 -0.60; Ir -0.98 8.88 -0.60; Ir 3.71 5.90 -0.60; Ir 3.34 10.33 -0.60; Ir 4.22 1.38 -0.60; Ir 8.02 7.35 -0.60; Ir -0.47 4.36 -0.60; Si 1.00 10.04 0.00; Si 1.89 1.09 0.00; Si 5.69 7.06 0.00; Si 10.38 4.07 0.00; Si 9.12 0.68 0.00; Si 4.43 3.66 0.00; Si 8.24 9.63 0.00; Si -0.25 6.65 0.00"}, "layers": [{"copies": 1, "per_nm²": 0.6, "each_further_copy_eV": {"rev-vdW-DF2": -0.73, "r²SCAN+rVV10": -0.68, "optB88-vdW": -0.59, "RPBE": -0.51, "range": "0.22 eV, 35% of their mean size (0.14 eV without RPBE)", "signs": "agree"}, "in_rev-vdW-DF2": {"copies_by_their_bonds": {"Si to 3 Ir and 2 Si": 1}, "bonds_to_the_slab_Å": {"Si–Ir": "2.48 to 2.63", "Si–Si": "2.55 to 2.58"}, "mean_bader_charge_e": 0.54, "work_function_eV": 4.9, "largest_move_of_a_slab_atom_Å": 0.21, "the_last_copy's_wavenumbers_cm-1": "154 211 278", "structure_Å": "Si 1.62 5.21 0.89"}}, {"copies": 4, "per_nm²": 2.5, "each_further_copy_eV": {"rev-vdW-DF2": -0.67, "r²SCAN+rVV10": -0.59, "optB88-vdW": -0.54, "RPBE": -0.45, "range": "0.22 eV, 39% of their mean size (0.13 eV without RPBE)", "signs": "agree"}, "mean_of_all_copies_eV": {"rev-vdW-DF2": -0.68, "r²SCAN+rVV10": -0.61, "optB88-vdW": -0.55, "RPBE": -0.46}, "in_rev-vdW-DF2": {"copies_by_their_bonds": {"Si to 3 Ir and 2 Si": 4}, "bonds_to_the_slab_Å": {"Si–Ir": "2.47 to 2.69", "Si–Si": "2.48 to 2.61"}, "to_the_nearest_other_copy_Å": "5.55 to 5.56", "mean_bader_charge_e": 0.51, "work_function_eV": 4.75, "largest_move_of_a_slab_atom_Å": 0.27, "the_last_copy's_wavenumbers_cm-1": "162 218 278", "structure_Å": "Si -0.20 2.23 0.94; Si 8.29 5.22 0.94; Si 3.60 8.21 0.94; Si -1.09 11.19 0.94"}}, {"copies": 8, "per_nm²": 5.1, "each_further_copy_eV": {"rev-vdW-DF2": -0.44, "r²SCAN+rVV10": -0.38, "optB88-vdW": -0.31, "RPBE": -0.11, "range": "0.33 eV, 106% of their mean size (0.13 eV without RPBE)", "signs": "agree"}, "mean_of_all_copies_eV": {"rev-vdW-DF2": -0.56, "r²SCAN+rVV10": -0.49, "optB88-vdW": -0.43, "RPBE": -0.29}, "in_rev-vdW-DF2": {"copies_by_their_bonds": {"Si to 2 Ir and 1 Si": 5, "Si to 3 Ir and 2 Si": 2, "Si to 2 Ir": 1}, "bonds_to_the_slab_Å": {"Si–Ir": "2.35 to 2.93", "Si–Si": "2.32 to 2.83"}, "to_the_nearest_other_copy_Å": "2.42 to 5.03", "contacts_of_bonding_length_between_copies": {"Si–Si": 5}, "mean_bader_charge_e": 0.45, "work_function_eV": 4.69, "largest_move_of_a_slab_atom_Å": 0.35, "the_last_copy_is_bonded": "Si to 2 Ir and 1 Si", "the_last_copy's_wavenumbers_cm-1": "202 287 301", "structure_Å": "Si 0.97 3.86 1.49; Si 3.52 8.15 0.93; Si 7.74 4.20 1.43; Si 12.68 1.92 1.00; Si 5.40 0.25 1.40; Si -1.80 7.57 1.68; Si 9.37 6.28 1.30; Si -1.63 10.00 1.31"}}, {"copies": 12, "per_nm²": 7.6, "each_further_copy_eV": {"rev-vdW-DF2": -0.57, "r²SCAN+rVV10": -0.58, "optB88-vdW": -0.4, "RPBE": -0.26, "range": "0.32 eV, 71% of their mean size (0.18 eV without RPBE)", "signs": "agree"}, "mean_of_all_copies_eV": {"rev-vdW-DF2": -0.56, "r²SCAN+rVV10": -0.52, "optB88-vdW": -0.42, "RPBE": -0.28}, "in_rev-vdW-DF2": {"copies_by_their_bonds": {"Si to 2 Ir and 1 Si": 8, "Si to 2 Ir": 4}, "bonds_to_the_slab_Å": {"Si–Ir": "2.40 to 2.82", "Si–Si": "2.30 to 2.60"}, "to_the_nearest_other_copy_Å": "2.43 to 2.54", "contacts_of_bonding_length_between_copies": {"Si–Si": 12}, "mean_bader_charge_e": 0.35, "work_function_eV": 4.72, "largest_move_of_a_slab_atom_Å": 0.39, "the_last_copy_is_bonded": "Si to 2 Ir", "the_last_copy's_wavenumbers_cm-1": "161 228 288", "structure_Å": "Si 2.74 4.43 1.57; Si -1.94 7.42 1.57; Si 6.55 10.40 1.57; Si 7.43 1.45 1.57; Si -0.17 12.09 1.22; Si 0.71 3.14 1.22; Si 9.20 6.12 1.22; Si 4.52 9.11 1.22; Si 12.19 0.99 1.41; Si 7.51 3.98 1.41; Si 2.82 6.96 1.41; Si -1.86 9.95 1.41"}}, {"copies": 16, "per_nm²": 10.2, "each_further_copy_eV": {"rev-vdW-DF2": -0.19, "r²SCAN+rVV10": -0.15, "optB88-vdW": -0.11, "RPBE": 0.06, "range": "0.25 eV, 196% of their mean size (0.08 eV without RPBE)", "signs": "differ, but only by RPBE's"}, "mean_of_all_copies_eV": {"rev-vdW-DF2": -0.47, "r²SCAN+rVV10": -0.43, "optB88-vdW": -0.35, "RPBE": -0.19}, "in_rev-vdW-DF2": {"copies_by_their_bonds": {"Si to 2 Ir and 1 Si": 10, "Si to 1 Ir and 1 Si": 2, "Si to 2 Ir": 2, "Si to 1 Si": 2}, "bonds_to_the_slab_Å": {"Si–Ir": "2.37 to 2.99", "Si–Si": "2.32 to 2.93"}, "to_the_nearest_other_copy_Å": "2.34 to 2.49", "contacts_of_bonding_length_between_copies": {"Si–Si": 18}, "mean_bader_charge_e": 0.28, "work_function_eV": 4.92, "largest_move_of_a_slab_atom_Å": 0.42, "the_last_copy_is_bonded": "Si to 1 Si", "the_last_copy's_wavenumbers_cm-1": "165 260 288", "structure_Å": "Si 2.70 4.25 1.75; Si -1.89 7.53 1.72; Si 6.86 10.71 1.84; Si 7.44 1.48 1.67; Si 5.53 0.18 1.28; Si 0.59 3.19 1.28; Si 9.22 6.44 1.26; Si 4.87 9.53 1.29; Si 12.37 1.12 1.29; Si 7.47 3.84 1.31; Si 2.85 6.61 1.36; Si -2.14 9.88 1.30; Si 2.47 9.01 1.90; Si 9.31 4.53 2.61; Si -2.32 12.17 2.06; Si 4.73 7.49 2.57"}}, {"copies": 20, "per_nm²": 12.7, "each_further_copy_eV": {"rev-vdW-DF2": -0.14, "r²SCAN+rVV10": -0.15, "optB88-vdW": 0.0, "RPBE": 0.13, "range": "0.28 eV, 267% of their mean size (0.15 eV without RPBE)", "signs": "differ, but only by RPBE's"}, "mean_of_all_copies_eV": {"rev-vdW-DF2": -0.4, "r²SCAN+rVV10": -0.37, "optB88-vdW": -0.28, "RPBE": -0.13}, "in_rev-vdW-DF2": {"copies_by_their_bonds": {"Si to 1 Ir and 1 Si": 9, "Si to 2 Ir and 1 Si": 8, "Si to 1 Si": 3}, "bonds_to_the_slab_Å": {"Si–Ir": "2.38 to 2.92", "Si–Si": "2.33 to 2.91"}, "to_the_nearest_other_copy_Å": "2.29 to 2.45", "contacts_of_bonding_length_between_copies": {"Si–Si": 27}, "mean_bader_charge_e": 0.2, "work_function_eV": 4.72, "largest_move_of_a_slab_atom_Å": 0.37, "the_last_copy_is_bonded": "Si to 1 Si", "the_last_copy's_wavenumbers_cm-1": "195 276 309", "structure_Å": "Si -0.20 5.57 2.12; Si 8.14 3.91 1.41; Si 0.94 3.52 1.42; Si 6.45 10.55 1.74; Si 5.77 0.47 1.39; Si 2.35 8.96 1.65; Si 10.97 6.90 1.63; Si 4.68 9.15 1.33; Si 1.97 6.66 1.38; Si 8.33 9.50 2.75; Si 6.83 5.80 1.99; Si -3.00 10.54 1.73; Si 3.05 4.56 1.87; Si -1.25 9.05 1.76; Si 0.57 10.25 2.64; Si 3.21 0.78 2.21; Si 8.61 7.33 1.80; Si 7.76 1.65 1.89; Si 12.21 0.92 1.34; Si 0.90 1.58 2.70"}}, {"copies": 24, "per_nm²": 15.3, "each_further_copy_eV": {"rev-vdW-DF2": -0.11, "r²SCAN+rVV10": -0.09, "optB88-vdW": 0.06, "RPBE": 0.15, "range": "0.26 eV, 254% of their mean size (0.17 eV without RPBE)", "signs": "differ"}, "mean_of_all_copies_eV": {"rev-vdW-DF2": -0.36, "r²SCAN+rVV10": -0.33, "optB88-vdW": -0.22, "RPBE": -0.08}, "in_rev-vdW-DF2": {"copies_by_their_bonds": {"Si to 2 Ir and 1 Si": 7, "Si to 1 Si": 7, "Si to 1 Ir and 1 Si": 6, "Si to 1 Ir and 2 Si": 3, "Si to 2 Ir": 1}, "bonds_to_the_slab_Å": {"Si–Ir": "2.42 to 2.94", "Si–Si": "2.40 to 2.91"}, "to_the_nearest_other_copy_Å": "2.32 to 2.42", "contacts_of_bonding_length_between_copies": {"Si–Si": 36}, "mean_bader_charge_e": 0.17, "work_function_eV": 4.74, "largest_move_of_a_slab_atom_Å": 0.37, "the_last_copy_is_bonded": "Si to 2 Ir", "the_last_copy's_wavenumbers_cm-1": "249 271 337", "structure_Å": "Si -1.45 4.94 2.06; Si 7.88 4.14 1.31; Si 0.53 3.08 1.38; Si 6.68 10.89 1.80; Si 6.52 0.43 1.71; Si 2.65 9.00 1.68; Si 2.44 0.60 2.56; Si 9.55 5.89 1.40; Si 4.99 9.25 1.46; Si -0.19 6.86 2.75; Si 8.48 9.62 2.75; Si 5.84 5.02 1.97; Si -2.81 10.41 1.57; Si 2.43 4.44 1.66; Si -0.95 8.99 1.85; Si 0.90 10.22 2.75; Si 4.46 1.50 1.82; Si 7.94 7.52 1.93; Si 4.25 3.60 2.89; Si 1.91 6.78 1.56; Si 5.75 7.25 2.78; Si 8.38 1.89 2.00; Si 10.62 2.80 2.43; Si -1.13 1.29 1.19"}}, {"copies": 26, "per_nm²": 16.5, "each_further_copy_eV": {"rev-vdW-DF2": 0.23, "r²SCAN+rVV10": 0.22, "optB88-vdW": 0.41, "RPBE": 0.56, "range": "0.34 eV, 96% of their mean size (0.19 eV without RPBE)", "signs": "agree"}, "mean_of_all_copies_eV": {"rev-vdW-DF2": -0.31, "r²SCAN+rVV10": -0.28, "optB88-vdW": -0.17, "RPBE": -0.03}, "in_rev-vdW-DF2": {"copies_by_their_bonds": {"Si to 1 Si": 8, "Si to 1 Ir and 1 Si": 7, "Si to 2 Ir and 1 Si": 5, "Si to 1 Ir and 2 Si": 4, "Si to 2 Ir": 1, "no bond to the slab": 1}, "bonds_to_the_slab_Å": {"Si–Ir": "2.40 to 2.91", "Si–Si": "2.46 to 2.90"}, "to_the_nearest_other_copy_Å": "2.30 to 2.42", "contacts_of_bonding_length_between_copies": {"Si–Si": 40}, "mean_bader_charge_e": 0.16, "work_function_eV": 4.77, "largest_move_of_a_slab_atom_Å": 0.34, "the_last_copy_is_bonded": "Si to 1 Si", "the_last_copy's_wavenumbers_cm-1": "197 325 368", "structure_Å": "Si -0.97 4.68 1.98; Si 8.40 2.93 1.71; Si 0.87 3.42 1.43; Si 6.29 10.48 1.52; Si 6.26 0.07 1.52; Si 2.90 10.79 2.09; Si 2.49 0.22 2.97; Si 9.62 6.45 1.32; Si 4.42 9.11 1.26; Si -0.40 6.81 2.85; Si 8.04 9.57 2.79; Si 6.44 4.29 1.58; Si -3.07 10.20 1.69; Si 2.86 4.58 1.71; Si -1.94 8.16 1.66; Si 0.74 9.91 2.74; Si 4.25 1.26 1.78; Si 7.61 7.45 1.95; Si 4.60 3.34 2.76; Si 1.45 7.77 1.75; Si 5.80 6.27 2.77; Si 3.64 6.88 1.79; Si 11.49 0.87 1.44; Si 9.38 0.94 2.65; Si 9.94 4.50 2.64; Si 0.54 1.30 2.29"}}, {"copies": 28, "per_nm²": 17.8, "each_further_copy_eV": {"rev-vdW-DF2": 1.58, "r²SCAN+rVV10": 2.08, "optB88-vdW": 1.82, "RPBE": 1.73, "range": "0.50 eV, 28% of their mean size (0.50 eV without RPBE)", "signs": "agree"}, "mean_of_all_copies_eV": {"rev-vdW-DF2": -0.18, "r²SCAN+rVV10": -0.11, "optB88-vdW": -0.03, "RPBE": 0.09}, "in_rev-vdW-DF2": {"copies_by_their_bonds": {"Si to 1 Si": 8, "Si to 1 Ir and 1 Si": 8, "Si to 3 Ir and 2 Si": 4, "Si to 1 Ir": 4, "Si to 2 Ir and 1 Si": 4}, "bonds_to_the_slab_Å": {"Si–Ir": "2.40 to 2.84", "Si–Si": "2.44 to 2.72"}, "to_the_nearest_other_copy_Å": "2.32 to 2.42", "contacts_of_bonding_length_between_copies": {"Si–Si": 44}, "mean_bader_charge_e": 0.19, "work_function_eV": 4.9, "largest_move_of_a_slab_atom_Å": 0.43, "the_last_copy_is_bonded": "Si to 2 Ir and 1 Si", "the_last_copy's_wavenumbers_cm-1": "243 315 405", "structure_Å": "Si 8.95 0.57 2.87; Si 8.07 9.53 2.87; Si -0.42 6.54 2.87; Si 4.26 3.56 2.87; Si 2.08 2.84 2.14; Si 1.19 11.80 2.14; Si 5.88 8.81 2.14; Si 10.57 5.83 2.14; Si 1.64 5.04 0.90; Si 6.32 2.05 0.90; Si 5.44 11.01 0.90; Si -3.05 8.02 0.90; Si 0.03 4.16 2.43; Si 4.72 1.18 2.43; Si 3.83 10.13 2.43; Si 8.52 7.15 2.43; Si 7.14 12.39 1.74; Si -1.34 9.41 1.74; Si 3.34 6.42 1.74; Si 8.03 3.44 1.74; Si -3.97 12.49 2.89; Si 0.72 9.51 2.89; Si 5.40 6.52 2.89; Si 10.09 3.54 2.89; Si -1.41 2.56 1.47; Si -2.30 11.51 1.47; Si 2.39 8.53 1.47; Si 7.08 5.54 1.47"}}], "denser_layers": "With 32 copies DFT's relaxations left no such layer: a copy rose out of contact with the slab (1 start). So the last row is where the search ended, and a real layer may saturate before or after it.", "unevenness": "In rev-vdW-DF2 these counts lie above patches of a thinner and a denser layer: 8 (0.27 eV a cell). Either the copies gather into islands, or the cell or the search missed a lower arrangement.", "lower_structures": ["In rev-vdW-DF2, with 24 in the cell, a start in which a copy rose out of contact with the slab ended 0.23 eV a cell lower, so that layer is at best metastable.", "In rev-vdW-DF2, with 28 in the cell, a start in which a copy rose out of contact with the slab ended 3.31 eV a cell lower, so that layer is at best metastable."], "whether_the_methods_agree_on_further_copies": {"margin_eV": 0.05, "on_each_member's_sign": {"agree": 6, "disagree": 3}, "on_each_pair's_order": {"agree": 32, "disagree": 0, "too_close_to_tell": 4}}, "run_times": ["a search for a fragment's layers with the learned potential PET-MAD (132 atoms): 5,184 s on 16 vCPUs (AMD EPYC).", "anneals by molecular dynamics, and relaxations with a learned potential, and not DFT, 10 runs (97 to 128 atoms): 85 to 131 s each on one shared H100.", "relaxations with a learned potential, and not DFT, 10 runs (97 to 128 atoms): 1 to 2 s each on one shared H100.", "rev-vdW-DF2 relaxation of a slab in our DFT code, 40 runs (96 to 128 atoms): 55 to 530 s each on 16 vCPUs (AMD EPYC, Intel Xeon).", "rev-vdW-DF2 single point on a slab in our DFT code, with a search for lower electronic states, 11 runs (96 to 124 atoms): 24 to 421 s each on 16 vCPUs (AMD EPYC).", "r²SCAN+rVV10 single point on a slab in our DFT code, with a search for lower electronic states, 10 runs (96 to 124 atoms): 126 to 216 s each on 16 vCPUs (AMD EPYC).", "optB88-vdW single point on a slab in our DFT code, with a search for lower electronic states, 10 runs (96 to 124 atoms): 24 to 56 s each on 16 vCPUs (AMD EPYC).", "RPBE single point on a slab in our DFT code, with a search for lower electronic states, 10 runs (96 to 124 atoms): 22 to 43 s each on 16 vCPUs (AMD EPYC).", "rev-vdW-DF2 force constants of an adsorbate by finite differences in our DFT code, 9 runs (97 to 124 atoms): 140 to 182 s each on 16 vCPUs (AMD EPYC)."]}